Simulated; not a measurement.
{"formula": "Zn2SiO5", "space_group": "Imm2", "property": "band gap under pressure", "method": {"name": "r²SCAN, from cells of slightly less and more volume with the shape and atoms relaxed, at 0 K", "program": "dft", "known_error": "In our tests of r²SCAN on nine mostly stiff crystals without moments, the gap's dE/d ln V was on average 1.0 eV from the measured one and its dE/dP 7 meV per GPa, though a soft crystal's error per GPa can be many times that."}, "notes": ["The remaining notes are on the crystal's structure and ground state.", "The gap in r²SCAN is typically 20 to 30% too narrow, by our tests."], "values": {"gap_slope_with_pressure_meV_per_GPa": 62.5, "gap_slope_with_log_volume_eV": -6.07, "least_direct_gap_slope_with_log_volume_eV": -6.13, "hydrostatic_bulk_modulus_GPa": 97.1}, "structure": {"cell": {"a": 7.685, "b": 11.145, "c": 5.067}, "sites": [["Zn", "8e", 0.2239, 0.1546, 0], ["Si", "4d", 0, 0.1375, 0.4896], ["O", "2a", 0, 0, 0.379], ["O", "2b", 0, 0.5, 0.3185], ["O", "4c", 0.3478, 0, 0.9862], ["O", "4d", 0, 0.1441, 0.8091], ["O", "8e", 0.1731, 0.1994, 0.3671]], "relaxed_in": "r²SCAN", "starting_structure": "a calculated one from the Alexandria database"}, "ground_state": {"method": "r²SCAN", "program": "dft", "energy_above_hull_meV_per_atom": 116, "band_gap_eV": 2.91, "magnetic_order": "none"}, "notes_on_the_results": {"notes": ["With 2% less and more volume (steps of 0.02 in ln V), and the shape and atoms relaxed, the pressure changes by +1.99 and −1.90 GPa, which is a bulk modulus of 97.1 GPa. Each 1% of volume changes a by 0.36%, b by 0.16% and c by 0.48%.", "The r²SCAN gap changes by +118 meV when squeezed and by −124 meV when stretched, so dE/d ln V is −6.07 eV and dE/dP is 62.5 meV per GPa.", "The least direct gap changes by +120 meV when squeezed and by −125 meV when stretched, so its dE/d ln V is −6.13 eV and its dE/dP is 63.1 meV per GPa."]}, "run_times": {"this_property": ["r²SCAN relaxation in a fixed cell, 6 runs (16 atoms, 192 k-points): from 10 s (2 steps) to 20 s (6 steps) on 16 vCPUs (AMD EPYC), summing to 98 s.", "r²SCAN single point with band energies, 3 runs (16 atoms, 45 k-points, bands at 37 k-points): 18 to 19 s each on 4 vCPUs (AMD EPYC), summing to 55 s.", "Together these used 30 vCPU-minutes."]}}